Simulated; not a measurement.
{"material": "amorphous SiO₂/largely crystalline HfO₂ with an oxide layer of 50% In and 50% Zr", "family": "dipole layers between amorphous silica and largely crystalline hafnia", "design": {"dopant": "Zr", "codopant": "In", "share": 50}, "added_cations_1e14_per_cm2": {"In": 3.63, "Zr": 3.63}, "method": "Learned potentials made this structure. NEP89 quenched the two films, and PET-MAD relaxed them, and then, with every mass set to 25 u, melted the middle of the stack at 5000 K, held it at 3200 K for 4.5 ps, cooled it to 1400 K in 9 ps and then to 100 K, and relaxed it. r²SCAN at 500 eV (PAW, Γ point, dipole correction) then relaxed it for up to 12 steps, towards 0.12 eV/Å. Atoms tagged 0 stayed where the potentials put them, and those tagged 2 moved as one body. The undoped stacks' and crystalline oxides' values were calculated beforehand in the DFT code, with the same PAW files. A threshold shift is the vacuum step of a blank, which is the same stack with a layer of HfO₂, less this stack's.", "check_against_measurements": "This method missed its check: for six elements, differences between mean shifts were 0.32 V off, where 0.25 was allowed and predicting no change gives 0.44. That supports a large change's direction, and not its size. The other quantities are unchecked. No measured shift was compared for In. No measured shift was compared for Zr.", "limits": "There is no silicon channel, gate metal or fixed charge, and the layer was put at the interface by hand. The potentials have no explicit long-range electrostatics. PET-MAD's energies favour large dipoles more than r²SCAN's do, so it probably exaggerates differences between layers. The slab's free faces can set its gap. The melt's height is fixed by an assumed volume for each oxide, which the added thickness mostly repeats.", "note": "This is one small glass. Its step scatters from glass to glass by 0.6 to 1.2 V, depending on the layer, so only the mean of many is a prediction. A state's shares are as the DFT code divides it among the atoms, and another division would give other shares.", "zero_of_the_shifts": "The blank only adds HfO₂ to HfO₂, which should shift nothing, yet its vacuum step lies 0.26 ± 0.05 V from that of the stack with no layer, for an unknown cause. So the zero of these shifts is unsure by about that much, and those from the blank were mostly more negative than the measured ones. This layer's mean shift is negative from the blank and positive from the stack with no layer, so the calculation doesn't show which way it moves a threshold.", "threshold_shift_of_all_cells_V": {"mean": -0.121, "standard_error": 0.066, "cells": 128, "mean_from_the_stack_with_no_layer": 0.144}, "r2SCAN": {"vacuum_step_hafnia_less_silica_eV": -1.248, "slab_gap_eV": 3.606, "highest_filled_state_shares": {"O": 0.96, "Si": 0.0, "Hf": 0.03, "In": 0.01, "Zr": 0.0}, "lowest_empty_state_shares": {"O": 0.57, "Si": 0.01, "Hf": 0.09, "In": 0.26, "Zr": 0.07}, "threshold_shift_V": -0.543, "largest_force_left_eV_per_angstrom": 0.099, "dopants": {"In": {"effective_coordination_number": 4.48, "oxygen_bond_angstrom": 2.097, "share_of_its_oxygens_on_Si": 0.19, "share_of_its_oxygens_on_Hf": 0.75}, "Zr": {"effective_coordination_number": 4.49, "oxygen_bond_angstrom": 2.01, "share_of_its_oxygens_on_Si": 0.47, "share_of_its_oxygens_on_Hf": 0.41}}, "Si_O_Si_bridges": 42, "oxygens_on_one_Si": 12, "O_O_bonds": 0}, "structure_from_the_learned_potentials": {"cell_angstrom": [10.5, 10.5, 29.0], "elements": "O O Si O Si O Si O O O O Si O Si O O Si O O O O O O Si O O O O Si O O O Si Si Si O O Si O O Si O Si O O Si Si O O Si O Si Si O Si Si O O O O O O O O O O O Si O O Si Si Hf O O Hf O Hf Hf O O O O O O Hf O Hf O O O O O Hf Hf O Hf Hf O O Hf Hf O O Hf Hf Hf O O Hf O Hf O O O O O O Hf Hf O O O Hf O Hf O O O O O O O O O O O O Hf O O O Hf Hf O O O O O In In O In O O Zr O O O O In Zr O O Zr Zr", "tags": "1110001100010010101011111100111101111010010011000101000010111001101101012222221122122222112122221221112112112121112222121212112111211111211211211111111111111111111111", "positions_angstrom": [[6.855, 2.631, 10.225], [3.129, 5.678, 9.916], [0.423, 6.182, 10.734], [10.055, 2.446, 8.925], [4.059, 4.326, 5.975], [10.076, 6.903, 7.767], [3.092, 6.114, 11.483], [2.507, 8.512, 14.32], [9.13, 8.247, 5.888], [6.52, 6.773, 7.73], [8.006, 0.011, 5.82], [4.332, 8.805, 10.593], [5.602, 4.932, 5.909], [1.937, 6.441, 5.667], [1.005, 7.36, 9.742], [5.473, 0.71, 6.558], [9.768, 3.538, 16.356], [7.048, 4.171, 7.962], [7.194, 6.858, 12.303], [9.766, 10.467, 7.673], [9.569, 0.426, 10.188], [5.598, 8.067, 9.896], [3.61, 9.529, 9.337], [3.222, 0.618, 9.343], [4.922, 4.03, 9.552], [9.507, 6.511, 11.455], [3.003, 5.303, 5.129], [2.064, 6.485, 7.292], [7.394, 10.455, 12.776], [8.435, 3.722, 20.098], [2.192, 3.325, 9.387], [4.002, 5.336, 12.541], [3.913, 1.186, 6.402], [7.955, 6.519, 10.923], [6.539, 4.023, 9.494], [4.469, 9.865, 11.806], [1.524, 6.017, 11.908], [9.46, 9.825, 6.183], [7.284, 5.182, 10.341], [7.665, 1.368, 8.015], [1.809, 9.397, 5.925], [8.049, 7.631, 9.732], [6.841, 5.403, 6.907], [6.835, 9.361, 7.934], [6.73, 0.483, 11.429], [0.614, 3.247, 9.866], [6.793, 7.977, 8.789], [0.389, 10.054, 5.399], [3.007, 0.001, 5.692], [5.752, 1.716, 11.018], [3.948, 2.685, 5.683], [3.421, 4.349, 9.047], [1.074, 7.456, 8.128], [0.328, 6.162, 5.362], [9.141, 1.09, 8.689], [9.542, 6.713, 6.24], [0.802, 10.497, 12.394], [3.537, 4.511, 7.456], [4.482, 1.362, 10.073], [5.245, 2.482, 12.346], [0.15, 4.793, 9.948], [3.166, 1.264, 7.847], [1.465, 8.93, 7.487], [0.498, 2.423, 11.269], [3.556, 7.66, 11.471], [2.218, 7.992, 5.162], [8.738, 9.595, 12.578], [8.542, 0.977, 15.189], [8.254, 5.712, 6.127], [1.755, 0.624, 10.004], [6.946, 0.243, 7.064], [0.474, 0.784, 11.015], [9.805, 8.846, 23.434], [2.802, 2.348, 21.865], [8.051, 4.752, 23.86], [8.054, 0.938, 22.345], [9.8, 2.351, 21.862], [4.553, 0.938, 22.348], [2.859, 7.511, 16.227], [8.109, 1.134, 20.197], [2.802, 7.596, 21.848], [1.054, 9.99, 23.866], [9.796, 0.068, 15.109], [8.057, 9.995, 23.866], [9.804, 5.069, 22.046], [6.304, 8.847, 23.438], [6.302, 10.323, 22.056], [1.055, 6.184, 22.328], [1.775, 0.394, 15.761], [4.433, 6.487, 20.175], [4.55, 9.994, 23.871], [9.87, 0.606, 18.159], [9.809, 7.597, 21.846], [2.804, 3.602, 23.446], [6.303, 3.605, 23.442], [8.051, 2.309, 23.817], [2.746, 2.594, 19.681], [9.802, 3.603, 23.444], [9.805, 10.323, 22.05], [6.35, 1.774, 18.222], [4.426, 0.029, 18.41], [10.194, 6.796, 16.026], [4.555, 2.307, 23.822], [6.068, 9.27, 18.044], [6.163, 7.848, 19.716], [1.054, 0.937, 22.344], [9.843, 5.032, 19.482], [4.304, 1.158, 20.081], [1.053, 7.548, 23.804], [9.786, 7.91, 19.79], [1.054, 4.746, 23.862], [2.53, 2.277, 16.224], [2.522, 1.18, 18.155], [0.878, 3.68, 19.804], [6.304, 5.07, 22.04], [8.056, 7.554, 23.799], [6.299, 2.349, 21.861], [2.805, 5.067, 22.048], [2.732, 7.901, 19.739], [8.054, 6.187, 22.326], [1.514, 6.174, 15.729], [4.555, 4.751, 23.862], [8.343, 6.364, 20.251], [2.803, 8.845, 23.436], [1.105, 1.205, 20.277], [9.889, 2.097, 19.689], [1.049, 2.304, 23.819], [4.461, 9.006, 19.93], [9.821, 6.655, 18.119], [6.555, 9.321, 13.635], [6.305, 7.6, 21.847], [0.964, 8.989, 19.413], [0.839, 6.433, 20.261], [7.996, 7.436, 15.56], [3.091, 3.635, 17.75], [7.677, 1.206, 13.814], [4.557, 7.553, 23.799], [2.678, 6.611, 18.238], [4.215, 5.332, 18.328], [2.803, 10.321, 22.052], [10.2, 7.85, 14.176], [4.616, 3.818, 19.72], [4.554, 6.186, 22.327], [1.13, 10.185, 17.614], [7.438, 0.327, 16.21], [4.394, 6.056, 16.404], [0.696, 2.924, 16.022], [5.836, 3.63, 15.221], [9.591, 3.555, 17.976], [6.164, 7.388, 16.451], [7.803, 0.043, 18.361], [4.686, 8.44, 15.539], [4.423, 8.968, 13.602], [3.035, 9.125, 17.828], [4.464, 1.09, 16.444], [6.154, 1.998, 16.244], [8.598, 2.491, 15.801], [3.146, 2.927, 14.479], [9.43, 4.969, 15.752], [0.789, 8.556, 16.521], [6.515, 3.002, 19.92], [0.844, 9.631, 14.207], [6.132, 6.418, 18.309], [8.046, 8.853, 19.59], [4.614, 3.791, 13.644], [8.254, 7.938, 13.598]]}, "structure_after_r2SCAN": {"cell_angstrom": [10.5, 10.5, 29.0], "elements": "O O Si O Si O Si O O O O Si O Si O O Si O O O O O O Si O O O O Si O O O Si Si Si O O Si O O Si O Si O O Si Si O O Si O Si Si O Si Si O O O O O O O O O O O Si O O Si Si Hf O O Hf O Hf Hf O O O O O O Hf O Hf O O O O O Hf Hf O Hf Hf O O Hf Hf O O Hf Hf Hf O O Hf O Hf O O O O O O Hf Hf O O O Hf O Hf O O O O O O O O O O O O Hf O O O Hf Hf O O O O O In In O In O O Zr O O O O In Zr O O Zr Zr", "tags": "1110001100010010101011111100111101111010010011000101000010111001101101012222221122122222112122221221112112112121112222121212112111211111211211211111111111111111111111", "positions_angstrom": [[6.851, 2.6, 10.204], [3.134, 5.717, 9.868], [0.411, 6.189, 10.722], [10.055, 2.446, 8.925], [4.059, 4.326, 5.975], [10.076, 6.903, 7.767], [3.088, 6.124, 11.441], [2.368, 8.523, 14.218], [9.13, 8.247, 5.888], [6.52, 6.773, 7.73], [8.006, 0.011, 5.82], [4.32, 8.807, 10.565], [5.602, 4.932, 5.909], [1.937, 6.441, 5.667], [0.994, 7.376, 9.742], [5.473, 0.71, 6.558], [9.633, 3.534, 16.25], [7.048, 4.171, 7.962], [7.122, 6.818, 12.232], [9.766, 10.467, 7.673], [9.557, 0.435, 10.183], [5.594, 8.074, 9.888], [3.583, 9.498, 9.3], [3.215, 0.592, 9.325], [4.923, 4.039, 9.563], [9.492, 6.486, 11.443], [3.003, 5.303, 5.129], [2.064, 6.485, 7.292], [7.393, 10.403, 12.668], [8.286, 3.806, 20.003], [2.2, 3.339, 9.395], [3.998, 5.295, 12.453], [3.913, 1.186, 6.402], [7.952, 6.484, 10.895], [6.539, 3.999, 9.489], [4.406, 9.909, 11.748], [1.527, 6.02, 11.879], [9.46, 9.825, 6.183], [7.323, 5.128, 10.327], [7.665, 1.368, 8.015], [1.809, 9.397, 5.925], [8.049, 7.61, 9.717], [6.841, 5.403, 6.907], [6.835, 9.361, 7.934], [6.742, 0.388, 11.295], [0.615, 3.262, 9.853], [6.793, 7.977, 8.789], [0.389, 10.054, 5.399], [3.007, 0.001, 5.692], [5.761, 1.641, 10.96], [3.948, 2.685, 5.683], [3.426, 4.359, 9.044], [1.074, 7.456, 8.128], [0.328, 6.162, 5.362], [9.141, 1.09, 8.689], [9.542, 6.713, 6.24], [0.734, 10.533, 12.386], [3.537, 4.511, 7.456], [4.502, 1.334, 9.994], [5.246, 2.351, 12.313], [0.154, 4.808, 9.919], [3.166, 1.264, 7.847], [1.465, 8.93, 7.487], [0.5, 2.444, 11.256], [3.573, 7.664, 11.477], [2.218, 7.992, 5.162], [8.72, 9.508, 12.526], [8.407, 0.953, 15.122], [8.254, 5.712, 6.127], [1.761, 0.629, 10.012], [6.946, 0.243, 7.064], [0.463, 0.808, 11.0], [9.608, 8.924, 23.337], [2.605, 2.427, 21.768], [7.854, 4.831, 23.764], [7.857, 1.017, 22.249], [9.603, 2.429, 21.766], [4.356, 1.017, 22.252], [2.678, 7.53, 16.122], [7.93, 1.195, 20.134], [2.605, 7.674, 21.752], [0.857, 10.069, 23.769], [9.641, -0.003, 15.203], [7.86, 10.073, 23.77], [9.607, 5.147, 21.949], [6.107, 8.926, 23.341], [6.105, 10.401, 21.96], [0.858, 6.262, 22.232], [1.659, 0.398, 15.638], [4.218, 6.555, 20.085], [4.353, 10.072, 23.775], [9.636, 0.659, 18.068], [9.612, 7.675, 21.749], [2.607, 3.68, 23.35], [6.106, 3.683, 23.345], [7.854, 2.387, 23.721], [2.535, 2.648, 19.581], [9.605, 3.681, 23.348], [9.608, 10.401, 21.954], [6.456, 2.172, 18.095], [4.109, 0.034, 18.315], [10.054, 6.771, 15.95], [4.358, 2.385, 23.725], [5.829, 9.433, 18.005], [5.885, 7.977, 19.643], [0.857, 1.016, 22.248], [9.687, 5.093, 19.368], [4.125, 1.239, 19.932], [0.856, 7.626, 23.708], [9.525, 7.984, 19.696], [0.857, 4.825, 23.766], [2.398, 2.281, 16.136], [2.236, 1.203, 18.055], [0.719, 3.756, 19.722], [6.107, 5.148, 21.944], [7.859, 7.632, 23.703], [6.102, 2.428, 21.765], [2.608, 5.145, 21.952], [2.431, 7.91, 19.632], [7.857, 6.266, 22.23], [1.374, 6.162, 15.627], [4.358, 4.829, 23.766], [8.187, 6.421, 20.156], [2.606, 8.923, 23.34], [0.899, 1.276, 20.187], [9.687, 2.154, 19.594], [0.852, 2.382, 23.722], [4.16, 9.055, 19.848], [9.645, 6.714, 18.022], [6.486, 9.323, 13.537], [6.108, 7.678, 21.751], [0.709, 9.048, 19.266], [0.67, 6.539, 20.164], [7.834, 7.428, 15.517], [2.93, 3.656, 17.668], [7.716, 1.164, 13.661], [4.36, 7.632, 23.703], [2.47, 6.619, 18.133], [4.019, 5.384, 18.258], [2.606, 10.4, 21.956], [10.058, 7.805, 14.119], [4.392, 3.912, 19.686], [4.357, 6.264, 22.231], [0.862, 10.223, 17.455], [7.211, 0.388, 16.096], [4.231, 6.082, 16.331], [0.564, 2.921, 15.919], [5.795, 3.71, 15.074], [9.471, 3.602, 17.87], [5.995, 7.391, 16.364], [7.562, 0.168, 18.302], [4.538, 8.485, 15.474], [4.307, 9.026, 13.544], [2.77, 9.127, 17.716], [4.356, 1.198, 16.522], [6.055, 2.13, 16.204], [8.476, 2.479, 15.703], [3.115, 2.83, 14.389], [9.297, 4.958, 15.623], [0.64, 8.55, 16.387], [6.326, 3.216, 19.875], [0.678, 9.604, 14.154], [5.924, 6.532, 18.255], [7.798, 8.933, 19.5], [4.558, 3.719, 13.528], [8.119, 7.892, 13.562]]}, "run_times": ["melt and quench of 2 cells with the learned potential PET-MAD, 64 runs (166 atoms): 2,356 to 4,833 s each on 4 vCPUs (AMD EPYC, Intel Xeon).", "r²SCAN relaxation, 128 runs (166 atoms): 92 to 1,070 s each on 16 vCPUs (AMD EPYC, Intel Xeon).", "HSE06 single point, 4 runs (166 atoms): 469 to 972 s each on 16 vCPUs (AMD EPYC, Intel Xeon)."]}